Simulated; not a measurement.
{"formula": "Ge2SeS3", "space_group": "Cm", "property": "surface energy and band edges", "of": {"face": "(0 0 1)", "terminations": ["Se, with S at 1.47 Å beneath it as cut", "S, with S at 1.24 Å and 2 Ge at 1.65 Å beneath it as cut"]}, "method": {"name": "r²SCAN+rVV10 on a slab", "program": "dft"}, "notes": ["The cut breaks no bond between nearest neighbours.", "The slab's two sides differ, so its energy and stress are their means, and any pair of numbers is in the order of the terminations.", "The slab is bare and stoichiometric. A learned potential (PET-OMat) chose its cut.", "The remaining notes are on the crystal's structure and ground state.", "The gap in r²SCAN+rVV10 is typically 20 to 30% too narrow, by our tests."], "caution": "Some of these results are doubtful; see the notes after them.", "structure": {"cell": {"a": 10.684, "b": 5.924, "c": 6.087, "beta": 123.72}, "sites": [["Ge", "4b", 0, 0.2481, 0], ["Se", "2a", 0.367, 0, 0.6424], ["S", "2a", 0.1325, 0, 0.9321], ["S", "2a", 0.6237, 0, 0.3258], ["S", "2a", 0.8732, 0, 0.0813]], "relaxed_in": "r²SCAN+rVV10", "starting_structure": "a calculated one from the Open Quantum Materials Database", "slab": {"atoms": 24, "thickness_A": 20.3, "surface_cell": {"a": 5.92, "b": 6.11, "gamma": 119.0}}}, "values": {"mean_surface_energy_J_per_m2": null, "ionisation_energy_eV": null, "electron_affinity_eV": null}, "ground_state": {"method": "r²SCAN+rVV10", "program": "dft", "energy_above_hull_meV_per_atom": 42, "magnetic_order": "none"}, "notes_on_the_results": {"notes": ["As cut, the slab has an electric field inside, from a polar cut or from charge that passes between its sides, and it wasn't relaxed. Another termination of this face needn't have one. Such a field tilts a slab's levels, and makes its energy depend on its thickness. So its figures are unreliable, and none is given as a value."], "on_the_method": {"known_error": "None applies, since it gives no value."}}, "run_times": {"this_property": ["The learned potential PET-OMat, first guess at the structure, which DFT may not use (6 atoms): 7 s on 4 vCPUs (Intel Xeon).", "The learned potential PET-OMat, screening and relaxations of candidate slabs, 5 runs (at most 128 atoms): from 38 s (1 face) to 2.4 min (13 faces) on 16 vCPUs, summing to 5.8 min.", "r²SCAN+rVV10 single point, 9 runs (cell with vacuum): from 17 s (24 atoms, 16 k-points) to 30 s (42 atoms, 12 k-points) on 16 vCPUs (AMD EPYC), summing to 3.6 min.", "r²SCAN+rVV10 single point, 7 runs: from 11 s (6 atoms, 96 k-points) to 28 s (18 atoms, 16 k-points, cell with vacuum) on 4 vCPUs (AMD EPYC), summing to 1.9 min.", "r²SCAN+rVV10 relaxation in a fixed cell, 4 runs (9 k-points, cell with vacuum): from 17 s (18 atoms, 5 steps) to 44 s (42 atoms, 5 steps) on 16 vCPUs (AMD EPYC), summing to 2.0 min.", "r²SCAN+rVV10 single point with band energies, 2 runs (cell with vacuum): 49 s (42 atoms, 8 k-points, bands at 18 k-points) and 51 s (30 atoms, 16 k-points, bands at 26 k-points) on 16 vCPUs (AMD EPYC).", "r²SCAN+rVV10 single point with band energies, 2 runs (6 atoms, bands at 1 k-point): 8 s (48 k-points) and 10 s (60 k-points) on 4 vCPUs (AMD EPYC).", "HSE06 single point with band energies (6 atoms, 60 k-points, bands at 3 k-points): 19 s on 16 vCPUs (AMD EPYC).", "HSE06 single point, 2 runs (9 k-points, cell with vacuum): 3.0 min (18 atoms) and 24 min (30 atoms) on 16 vCPUs (AMD EPYC).", "Together these used 11 vCPU-hours.", "These runs were for 5 cuts of its faces together."]}}